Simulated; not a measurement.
{"material": "amorphous SiO₂/largely crystalline HfO₂ with an oxide layer of 75% Al and 25% Te", "family": "dipole layers between amorphous silica and largely crystalline hafnia", "design": {"dopant": "Al", "codopant": "Te", "share": 25}, "added_cations_1e14_per_cm2": {"Al": 5.44, "Te": 1.81}, "method": "Learned potentials made this structure. NEP89 quenched the two films, and PET-MAD relaxed them, and then, with every mass set to 25 u, melted the middle of the stack at 5000 K, held it at 3200 K for 4.5 ps, cooled it to 1400 K in 9 ps and then to 100 K, and relaxed it. r²SCAN at 500 eV (PAW, Γ point, dipole correction) then relaxed it for up to 12 steps, towards 0.12 eV/Å. Atoms tagged 0 stayed where the potentials put them, and those tagged 2 moved as one body. The undoped stacks' and crystalline oxides' values were calculated beforehand in the DFT code, with the same PAW files. A threshold shift is the vacuum step of a blank, which is the same stack with a layer of HfO₂, less this stack's.", "check_against_measurements": "This method missed its check: for six elements, differences between mean shifts were 0.32 V off, where 0.25 was allowed and predicting no change gives 0.44. That supports a large change's direction, and not its size. The other quantities are unchecked. Measured with Al alone, in other stacks: +40 mV for each 10¹⁴/cm² (Suarez-Segovia et al., IEEE Electron Device Letters), and +0.12 V for 0.56 nm of its oxide (Zheng et al., IEEE Transactions on Electron Devices, 2022). No measured shift was compared for Te.", "limits": "There is no silicon channel, gate metal or fixed charge, and the layer was put at the interface by hand. The potentials have no explicit long-range electrostatics. PET-MAD's energies favour large dipoles more than r²SCAN's do, so it probably exaggerates differences between layers. The slab's free faces can set its gap. The melt's height is fixed by an assumed volume for each oxide, which the added thickness mostly repeats.", "note": "This is one small glass. Its step scatters from glass to glass by 0.6 to 1.2 V, depending on the layer, so only the mean of many is a prediction. A state's shares are as the DFT code divides it among the atoms, and another division would give other shares.", "zero_of_the_shifts": "The blank only adds HfO₂ to HfO₂, which should shift nothing, yet its vacuum step lies 0.26 ± 0.05 V from that of the stack with no layer, for an unknown cause. So the zero of these shifts is unsure by about that much, and those from the blank were mostly more negative than the measured ones. This layer's mean shift is negative from the blank and positive from the stack with no layer, so the calculation doesn't show which way it moves a threshold.", "threshold_shift_of_all_cells_V": {"mean": -0.056, "standard_error": 0.079, "cells": 127, "mean_from_the_stack_with_no_layer": 0.21}, "r2SCAN": {"vacuum_step_hafnia_less_silica_eV": -2.28, "slab_gap_eV": 3.665, "highest_filled_state_shares": {"O": 0.93, "Si": 0.0, "Hf": 0.01, "Al": 0.06, "Te": 0.0}, "lowest_empty_state_shares": {"O": 0.4, "Si": 0.0, "Hf": 0.59, "Al": 0.0, "Te": 0.02}, "threshold_shift_V": 0.99, "largest_force_left_eV_per_angstrom": 0.924, "dopants": {"Al": {"effective_coordination_number": 4.05, "oxygen_bond_angstrom": 1.793, "share_of_its_oxygens_on_Si": 0.05, "share_of_its_oxygens_on_Hf": 0.68}, "Te": {"effective_coordination_number": 3.25, "oxygen_bond_angstrom": 1.924, "share_of_its_oxygens_on_Si": 0.14, "share_of_its_oxygens_on_Hf": 0.57}}, "Si_O_Si_bridges": 47, "oxygens_on_one_Si": 2, "O_O_bonds": 0}, "structure_from_the_learned_potentials": {"cell_angstrom": [10.5, 10.5, 29.0], "elements": "O Si O Si O O O Si Si Si Si O O O O O O O Si O O O O O O O O Si Si O O O Si Si Si Si O O O O O Si O Si Si O O Si O O O Si Si Si O O Si O O O O O O O O O O Si Si O O Si O O O Hf Hf O O O O Hf Hf O O Hf O O O Hf Hf O Hf O O O O O O Hf Hf Hf O Hf Hf O O O O O O O O O Hf Hf Hf O O O O Hf Hf O O O Hf O O Hf O Hf Hf O Hf O O O O Hf O O O O O O O O O O O Al Te O O Al Al O Te Al O O O Al Al", "tags": "000111001000100001110011001000101100001100001110000111111100111110111110122111221122221221111121112222111211111111122221222222111121212122122222111111111111111111111", "positions_angstrom": [[5.39, 8.342, 5.83], [2.246, 3.444, 5.913], [2.34, 6.485, 7.897], [2.409, 8.91, 11.479], [9.106, 5.148, 10.707], [6.156, 9.31, 12.783], [1.194, 2.421, 5.196], [0.856, 8.887, 6.412], [7.815, 4.338, 10.131], [4.861, 2.137, 6.528], [2.404, 6.354, 6.268], [0.125, 1.775, 7.521], [9.778, 9.444, 10.164], [1.341, 10.381, 5.974], [5.27, 7.155, 8.145], [6.27, 3.005, 6.54], [5.158, 4.375, 8.388], [3.323, 3.723, 9.906], [1.734, 1.274, 11.159], [5.615, 6.823, 12.282], [3.773, 2.955, 5.621], [7.704, 4.504, 8.424], [8.821, 9.624, 12.476], [1.281, 3.345, 14.005], [3.962, 6.274, 5.9], [1.108, 8.76, 8.009], [2.462, 8.011, 10.131], [6.443, 4.4, 7.393], [5.823, 9.786, 6.443], [7.312, 9.922, 5.854], [7.365, 0.209, 10.165], [1.628, 7.661, 5.673], [5.551, 5.227, 12.384], [6.968, 1.616, 10.852], [0.986, 2.712, 8.501], [5.941, 8.342, 9.001], [6.418, 5.698, 6.4], [5.719, 9.681, 8.072], [2.681, 10.467, 11.135], [0.912, 8.799, 12.13], [4.353, 1.982, 8.079], [0.433, 1.247, 6.017], [5.031, 0.62, 5.97], [8.786, 10.09, 6.407], [10.197, 9.799, 11.693], [5.213, 8.572, 10.404], [3.611, 8.471, 12.462], [1.553, 7.498, 8.911], [9.752, 8.802, 6.144], [9.444, 0.815, 5.555], [1.853, 4.984, 5.578], [2.765, 3.98, 11.404], [0.157, 5.14, 10.195], [5.164, 8.316, 12.004], [0.296, 0.814, 11.789], [2.468, 2.475, 11.934], [7.451, 10.22, 13.12], [5.538, 2.248, 10.34], [0.121, 3.906, 9.148], [8.699, 10.322, 8.022], [7.551, 8.256, 9.254], [6.543, 4.737, 11.132], [1.332, 3.848, 16.413], [0.351, 6.6, 9.523], [1.522, 1.717, 9.628], [2.088, 3.343, 7.512], [1.393, 4.869, 11.246], [8.365, 9.668, 9.427], [4.62, 3.074, 9.236], [8.048, 2.749, 10.431], [7.079, 1.219, 12.454], [5.295, 6.881, 6.543], [6.25, 6.0, 18.372], [7.667, 0.579, 23.8], [7.339, 9.329, 21.987], [4.584, 5.763, 19.574], [7.206, 0.78, 18.353], [5.969, 4.946, 13.942], [10.108, 0.584, 23.749], [4.81, 9.335, 21.791], [3.746, 5.287, 17.707], [1.967, 3.991, 18.313], [0.976, 4.079, 22.276], [2.416, 4.078, 23.802], [4.857, 7.584, 23.749], [8.813, 5.829, 23.376], [5.937, 4.016, 20.077], [7.667, 4.079, 23.804], [2.09, 2.329, 21.988], [9.777, 2.399, 19.754], [4.771, 5.65, 15.842], [8.344, 2.46, 18.343], [7.235, 4.16, 18.448], [3.223, 2.138, 17.968], [2.417, 0.578, 23.802], [0.266, 7.443, 16.766], [8.62, 7.669, 19.429], [0.641, 0.574, 20.194], [7.339, 2.33, 21.988], [3.561, 5.828, 23.377], [3.562, 9.328, 23.376], [6.226, 4.08, 22.277], [0.712, 9.499, 18.224], [9.946, 5.84, 19.672], [9.712, 9.416, 19.61], [2.089, 9.329, 21.987], [3.402, 4.018, 19.884], [5.939, 7.68, 20.15], [0.632, 7.711, 20.066], [0.654, 4.048, 20.121], [9.066, 3.808, 15.124], [5.904, 0.586, 20.041], [8.572, 0.555, 19.934], [3.156, 5.604, 14.87], [4.512, 2.311, 19.736], [0.976, 0.579, 22.276], [8.813, 2.33, 23.377], [10.108, 4.084, 23.746], [10.062, 2.336, 21.792], [1.15, 5.823, 18.511], [7.668, 7.579, 23.801], [0.977, 7.579, 22.274], [8.812, 9.329, 23.376], [2.417, 7.578, 23.8], [10.061, 9.338, 21.79], [10.06, 5.838, 21.79], [4.571, 9.244, 19.712], [3.368, 0.509, 19.954], [9.02, 5.362, 17.79], [1.747, 7.742, 18.283], [2.089, 5.828, 21.987], [1.903, 0.6, 18.581], [6.226, 7.579, 22.276], [3.402, 7.467, 19.592], [6.226, 0.578, 22.275], [5.729, 2.407, 18.055], [7.339, 5.828, 21.99], [10.108, 7.584, 23.746], [8.628, 10.156, 17.532], [3.562, 2.328, 23.378], [4.812, 2.335, 21.793], [4.857, 4.083, 23.748], [4.858, 0.581, 23.748], [4.81, 5.838, 21.792], [10.213, 1.286, 15.605], [4.099, 3.286, 15.591], [4.782, 0.376, 16.256], [6.678, 4.375, 16.374], [8.641, 4.284, 19.974], [7.421, 1.673, 16.203], [4.801, 7.619, 16.074], [7.022, 7.638, 18.526], [9.206, 6.537, 16.247], [5.97, 9.195, 18.127], [7.796, 10.184, 14.666], [8.756, 0.438, 15.903], [0.162, 2.917, 15.244], [3.256, 9.324, 17.888], [7.281, 3.201, 14.97], [4.51, 2.014, 16.683], [0.727, 2.25, 18.355], [4.009, 4.677, 12.18], [7.8, 7.595, 16.847], [2.515, 3.994, 15.009], [4.725, 9.221, 16.722]]}, "structure_after_r2SCAN": {"cell_angstrom": [10.5, 10.5, 29.0], "elements": "O Si O Si O O O Si Si Si Si O O O O O O O Si O O O O O O O O Si Si O O O Si Si Si Si O O O O O Si O Si Si O O Si O O O Si Si Si O O Si O O O O O O O O O O Si Si O O Si O O O Hf Hf O O O O Hf Hf O O Hf O O O Hf Hf O Hf O O O O O O Hf Hf Hf O Hf Hf O O O O O O O O O Hf Hf Hf O O O O Hf Hf O O O Hf O O Hf O Hf Hf O Hf O O O O Hf O O O O O O O O O O O Al Te O O Al Al O Te Al O O O Al Al", "tags": "000111001000100001110011001000101100001100001110000111111100111110111110122111221122221221111121112222111211111111122221222222111121212122122222111111111111111111111", "positions_angstrom": [[5.39, 8.342, 5.83], [2.246, 3.444, 5.913], [2.34, 6.485, 7.897], [2.346, 8.98, 11.518], [9.085, 5.172, 10.692], [6.146, 9.306, 12.692], [1.194, 2.421, 5.196], [0.856, 8.887, 6.412], [7.802, 4.373, 10.099], [4.861, 2.137, 6.528], [2.404, 6.354, 6.268], [0.125, 1.775, 7.521], [9.688, 9.511, 10.282], [1.341, 10.381, 5.974], [5.27, 7.155, 8.145], [6.27, 3.005, 6.54], [5.158, 4.375, 8.388], [3.286, 3.707, 9.905], [1.67, 1.357, 11.225], [5.561, 6.816, 12.289], [3.773, 2.955, 5.621], [7.704, 4.504, 8.424], [8.796, 9.797, 12.676], [-0.027, 3.104, 14.205], [3.962, 6.274, 5.9], [1.108, 8.76, 8.009], [2.378, 8.079, 10.166], [6.443, 4.4, 7.393], [5.823, 9.786, 6.443], [7.312, 9.922, 5.854], [7.326, 0.277, 10.158], [1.628, 7.661, 5.673], [5.534, 5.239, 12.219], [6.918, 1.671, 10.861], [0.986, 2.712, 8.501], [5.941, 8.342, 9.001], [6.418, 5.698, 6.4], [5.719, 9.681, 8.072], [2.638, 10.559, 11.255], [0.856, 8.89, 12.195], [4.353, 1.982, 8.079], [0.433, 1.247, 6.017], [5.031, 0.62, 5.97], [8.786, 10.09, 6.407], [10.129, 9.896, 11.795], [5.15, 8.536, 10.379], [3.567, 8.485, 12.459], [1.553, 7.498, 8.911], [9.752, 8.802, 6.144], [9.444, 0.815, 5.555], [1.853, 4.984, 5.578], [2.717, 4.044, 11.373], [0.125, 5.166, 10.164], [5.113, 8.314, 11.978], [0.234, 0.904, 11.833], [2.318, 2.612, 12.04], [7.32, 10.324, 13.142], [5.488, 2.301, 10.367], [0.121, 3.906, 9.148], [8.699, 10.322, 8.022], [7.54, 8.291, 9.299], [6.48, 4.852, 10.943], [-0.231, 4.278, 16.4], [0.321, 6.611, 9.475], [1.511, 1.753, 9.673], [2.088, 3.343, 7.512], [1.359, 4.943, 11.231], [8.331, 9.721, 9.447], [4.597, 3.085, 9.225], [8.005, 2.801, 10.462], [6.944, 1.293, 12.461], [5.295, 6.881, 6.543], [4.395, 6.375, 18.267], [5.813, 1.002, 23.808], [5.485, 9.752, 21.994], [2.815, 6.202, 19.628], [5.514, 1.092, 18.309], [6.118, 4.739, 13.61], [8.254, 1.007, 23.757], [2.956, 9.759, 21.798], [1.829, 5.901, 17.749], [0.184, 4.474, 18.363], [-0.877, 4.502, 22.283], [0.562, 4.501, 23.809], [3.003, 8.007, 23.756], [6.959, 6.253, 23.383], [4.136, 4.447, 20.058], [5.813, 4.502, 23.812], [0.236, 2.752, 21.995], [7.957, 2.842, 19.782], [3.008, 6.073, 16.081], [6.568, 2.86, 18.336], [5.478, 4.538, 18.414], [1.467, 2.566, 17.918], [0.563, 1.002, 23.809], [-1.578, 7.897, 16.812], [6.8, 8.027, 19.462], [-1.187, 1.036, 20.14], [5.485, 2.754, 21.996], [1.708, 6.252, 23.384], [1.708, 9.751, 23.383], [4.373, 4.504, 22.284], [-0.963, 9.841, 18.342], [8.113, 6.274, 19.689], [7.946, 9.8, 19.645], [0.235, 9.752, 21.995], [1.63, 4.431, 19.848], [4.126, 8.037, 20.124], [-1.18, 8.083, 20.11], [-1.17, 4.522, 20.19], [7.663, 3.518, 15.346], [4.077, 0.994, 20.043], [6.758, 0.959, 19.961], [1.644, 5.867, 14.779], [2.722, 2.673, 19.7], [-0.878, 1.003, 22.284], [6.959, 2.753, 23.385], [8.254, 4.508, 23.753], [8.208, 2.76, 21.799], [-0.709, 6.241, 18.495], [5.814, 8.002, 23.808], [-0.877, 8.003, 22.281], [6.958, 9.752, 23.384], [0.563, 8.001, 23.807], [8.207, 9.762, 21.797], [8.206, 6.261, 21.798], [2.75, 9.703, 19.685], [1.538, 0.915, 19.817], [7.228, 5.775, 17.796], [0.025, 8.105, 18.328], [0.235, 6.251, 21.994], [-0.019, 1.1, 18.396], [4.372, 8.003, 22.283], [1.592, 7.894, 19.697], [4.372, 1.002, 22.282], [4.012, 2.773, 18.03], [5.486, 6.252, 21.997], [8.254, 8.008, 23.754], [7.055, 10.332, 17.763], [1.708, 2.752, 23.385], [2.958, 2.758, 21.8], [3.003, 4.507, 23.756], [3.004, 1.004, 23.755], [2.956, 6.261, 21.799], [9.226, 1.352, 16.383], [2.588, 3.743, 15.69], [3.082, 0.753, 16.234], [5.193, 4.69, 16.242], [6.808, 4.703, 19.979], [6.008, 1.568, 16.312], [3.099, 8.016, 16.068], [5.239, 8.015, 18.514], [7.433, 6.928, 16.241], [4.241, 9.598, 18.134], [7.39, 10.358, 14.715], [7.557, 0.632, 16.245], [-1.166, 2.953, 15.509], [1.546, 9.632, 17.844], [5.855, 3.304, 14.982], [2.795, 2.368, 16.697], [-1.053, 2.834, 18.446], [3.96, 4.765, 12.127], [6.013, 7.968, 16.828], [0.994, 4.243, 15.008], [2.984, 9.61, 16.718]]}, "run_times": ["melt and quench of 2 cells with the learned potential PET-MAD, 64 runs (165 atoms): 1,908 to 4,987 s each on 4 vCPUs (AMD EPYC, Intel Xeon).", "r²SCAN relaxation, 128 runs (165 atoms): 108 to 736 s each on 16 vCPUs (AMD EPYC, Intel Xeon).", "HSE06 single point, 4 runs (165 atoms): 373 to 729 s each on 16 vCPUs (AMD EPYC, Intel Xeon)."]}